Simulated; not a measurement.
{"formula": "CaLa3Sn2", "space_group": "Ibam", "property": "plasma frequency and Fermi velocity", "method": {"name": "r²SCAN", "program": "The DFT code and BoltzTraP2 26.3.1", "known_error": "In our tests on 28 metals, its plasma frequencies missed the measured ones by 13% in the median and were mostly too high, most of all in the magnets Fe and FeSn, at 1.7 and 2.6 times the measured."}, "notes": ["BoltzTraP2 interpolated the bands from 584 irreducible k-points. The sums over the Fermi surface are at 300 K, without spin–orbit coupling. The plasma frequency is Drude's, unscreened. All electrons are taken to have one mean free path λ, which isn't calculated. Correlations that make electrons heavier are left out.", "These are the figures of the magnetic order that is given, and can change much with that order.", "The remaining notes are on the crystal's structure and ground state.", "r²SCAN can give a metal moments that are too large, or that the real one lacks, and can choose the wrong order."], "values": {"plasma_frequency_eV": 1.57, "rms_fermi_velocity_1e5_m_per_s": 2.86, "resistivity_times_mean_free_path_1e-16_ohm_m2": 61.2, "lowest_plasma_frequency_eV": 1.04, "highest_plasma_frequency_eV": 1.97, "resistivity_times_mean_free_path_along_best_axis_1e-16_ohm_m2": 41.2, "resistivity_times_mean_free_path_along_worst_axis_1e-16_ohm_m2": 120, "spin_polarisation_of_current_percent": 84}, "structure": {"cell": {"a": 6.824, "b": 17.801, "c": 6.723}, "sites": [["Ca", "4a", 0, 0, 0.25], ["La", "4b", 0.5, 0, 0.25], ["La", "8j", 0.2493, 0.3194, 0], ["Sn", "8j", 0.2462, 0.132, 0]], "relaxed_in": "r²SCAN", "starting_structure": "a calculated one from the Alexandria database"}, "ground_state": {"method": "r²SCAN", "program": "dft", "energy_above_hull_meV_per_atom": 18, "magnetic_order": "ferromagnetic"}, "notes_on_the_results": {"notes": ["The plasma frequency is 1.97 eV along c, 1.55 along a and 1.04 along b, with a root mean square of 1.57.", "The resistivity times λ is 41.2 × 10⁻¹⁶ Ω m² along c, 60.8 along a and 120 along b, with a harmonic mean of 61.2.", "The mean plasma frequency is 1.50 eV for the majority spin and 0.45 eV for the minority spin, which add in squares. In these sums the two spins have 0.33 and 0.06 states per eV and atom, with root-mean-square velocities of 3.00 and 2.03 × 10⁵ m/s. With one relaxation time, the current's spin polarisation is 84%, in favour of the majority spin."]}, "run_times": {"this_property": ["r²SCAN single point with band energies, 7 runs (12 atoms, 240 k-points, spin-polarised): from 52 s to 3.3 min (both of those: bands at 320 k-points) on 16 vCPUs, summing to 12 min.", "BoltzTraP2, band interpolation and Boltzmann transport, 4 runs (12 atoms): from 3 s (13 bands, 98 irreducible k-points) to 6 s (13 bands, 584 irreducible k-points) on 4 vCPUs (AMD EPYC), summing to 17 s.", "Together these used 3.3 vCPU-hours."]}}